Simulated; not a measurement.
{"formula": "La6RhSe5", "space_group": "C2/m", "property": "orbital make-up of the electronic states", "method": {"name": "r²SCAN+rVV10, with Löwdin's projections of the states", "program": "our DFT code", "known_error": "In our tests on 61 crystals, our DFT code and VASP agreed within 0.05 eV on a centre and 1 point on a share nine times in ten, but another choice of orbitals often changes a share by 10 to 60% of itself, and typically moves a centre by 0.1 eV, or by 0.3 for an early metal's d and 0.7 for a metal's p."}, "notes": ["Our DFT code projects the states on free atoms' orbitals, made orthogonal by Löwdin's method, and our own script averages over energy, so counts and shares are approximate.", "A shell's centre is the mean energy of the middle 80% of its filled states, over all its element's atoms, and its marks are the means around their 10% and 90% points. Its count includes its share of the bonds, so a formally empty shell has one too.", "Energies are from the Fermi level, and states are counted down to −12 eV, or −17 for La 5d and Se 4p. A shell may have gaps between its marks, so its centre is a mean and needn't be a level. Weight in a distant band can pull a mark far out, and the centre too.", "Densities of states are of both spins, and are converged to about 5%, except beside narrow peaks and in dips. Those at the Fermi level are averaged over about 0.1 eV, so beside a steep edge they take in its tail.", "The rest of the states lies in shells that aren't named, such as most elements' outer s, or in no orbital, as between the atoms. Most metals' empty p shells aren't projected on, so their neighbours' counts and shares take in part of that weight.", "The d shell of La is wide enough to take in part of the neighbours' states, so its weight in the filled states and at the Fermi level can be too high.", "The f shell of La is empty in the free atom, so its count is mixed in from other states, and its weight in the filled states and at the Fermi level depends much on the projection.", "These states are calculated without spin–orbit coupling, which would split Se 4p."], "structure": {"cell": {"a": 7.479, "b": 12.859, "c": 7.437, "beta": 109.79}, "sites": [["La", "4i", 0.2416, 0, 0.7529], ["La", "8j", 0.2389, 0.16, 0.2397], ["Rh", "2a", 0, 0, 0], ["Se", "2d", 0, 0.5, 0.5], ["Se", "4g", 0, 0.3341, 0], ["Se", "4h", 0, 0.1735, 0.5]], "relaxed_in": "r²SCAN+rVV10", "starting_structure": "a calculated one from the Alexandria database"}, "values": {"filled_shells": {"La 5d": {"electrons_per_atom": 2.1, "centre_eV": -2.86, "lower_mark_eV": null, "upper_mark_eV": -0.2}, "La 4f": {"electrons_per_atom": 0.2, "centre_eV": -2.41, "lower_mark_eV": -4.3, "upper_mark_eV": -0.2}, "Rh 4d": {"electrons_per_atom": 8.3, "centre_eV": -2.5, "lower_mark_eV": -2.9, "upper_mark_eV": -2.2}, "Se 4p": {"electrons_per_atom": 4.5, "centre_eV": -4.17, "lower_mark_eV": -5.0, "upper_mark_eV": -3.4}}, "states_at_the_fermi_level_per_eV_per_atom": 0.65, "mean_states_per_eV_per_atom_in_ranges_from_the_fermi_level": {"−1.5 to 0 eV": 0.28, "−0.3 to 0 eV": 0.79, "0 to 0.3 eV": 0.49, "0 to 1.5 eV": 0.79}, "shares_at_the_fermi_level_percent": {"La 5d": 76, "La 4f": 8, "Se 4p": 4, "Rh 4d": 2, "the rest": 10}, "states_at_the_fermi_level_per_eV_per_atom_of_its_element": {"La 5d": 0.99, "La 4f": 0.1, "Rh 4d": 0.14, "Se 4p": 0.062}}, "ground_state": {"method": "r²SCAN+rVV10", "program": "our DFT code", "energy_above_hull_meV_per_atom": 16, "magnetic_order": "none"}, "notes_on_the_results": {"notes": ["Part of La 5d lies far down, among the s bands, which pull its lower mark down to −7.9 eV, so that isn't given as a value.", "Within 1.5 eV of the Fermi level the density of states, per eV and atom and averaged over about 0.1 eV, is highest (1.51) at the upper end of that range. Unaveraged, it is under 0.002, as in a gap or a very light band, from about −1.67 to −0.62 eV."]}, "run_times": {"this_property": ["Our DFT code, r²SCAN+rVV10 single point with density of states (12 atoms, 180 k-points, 1,210-point k-mesh for the density of states): 81 s on 16 vCPUs (AMD EPYC)."]}}